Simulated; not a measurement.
{"material": "amorphous InGaZnO₄", "defect": "Te in place of In", "method": "These results are calculated by density functional theory, in the hybrid HSE06 unless a key names another functional. The film is modelled by 6 periodic cells, with no surface, which were chosen from 8 for a low energy and a wide gap. First the learned potential PET-MAD-S 1.6 quenched them from the melt at about 60 K/ps, with springs to keep hot anions from pairing. r²SCAN then aged each by keeping whichever of over 100 local disturbances lowered it, and r²SCAN+rVV10 relaxed it to zero stress. Plain r²SCAN then relaxed its atoms once more. Each site is a random In atom of a cell. The film only relaxes about the defect, and isn't melted or annealed with it, so an impurity that was there during growth may be bonded otherwise. Our plane-wave PAW DFT code relaxed each charge at fixed volume and spin, first in r²SCAN (500 eV) from distorted starts and from the neighbouring charges' structures, and then in HSE06 (450 eV) from the best of those, at the k-point (¼, ¼, ¼), with Γ too for the band edges. Spin–orbit coupling and zero-point motion are left out. Charged cells have Kumagai and Oba's correction, and vertical levels that of Gake et al., both in our own code, with the film's dielectric constants from perturbation theory in r²SCAN, at Γ in one to three of its cells.", "known_error": "In our tests, mostly on vacancies, H and main-group guests in oxides and nitrides, a site's thermodynamic level in HSE06 moved by 0.05 eV in VASP at the same structures (root mean square), by 0.2 in a cell four times as large, and by 0.2 with 60% more starts, which moved a mean of six sites by 0.1. Most hardly moved, and a few by 1 eV or more. Those starts moved HSE06's vertical levels by 0.4 eV, and formation energies in both HSE06 and r²SCAN by 0.2, apart from two sites in Si₃N₄. Where we compared them, HSE06's gaps of such cells lay from about 1.5 eV under measured ones (SiO₂ and AlN) to about 1 over (Nb₂O₅), so whether a level near an edge is in a real film's gap isn't settled.", "check_against_measurements": "In HSE06, eleven vertical levels in amorphous oxides were 0.9 eV from measured absorption, photoemission and detrapping energies (root mean square), which misses our bar of 0.6, though an absorption also has the attraction that these leave out. The error in a change was 1.2 eV, against 2.1 for predicting none. HSE06's thermodynamic levels in two silicate glasses failed against redox potentials in melts: under 80% of pairs were in order, and changes were worse than predicting none. A melt compensates each charge and these cells don't, and the errors follow the defect's charge, by about 1 eV for each unit.", "definitions": "A level is the Fermi level at which two relaxed charges are equal in energy, whatever barrier lies between them. A vertical level keeps the atoms of its first charge, and has no attraction between electron and hole. Each method's edges are its own highest filled and lowest empty levels of the same cell with nothing added. They can be tail states, and they and the film's own traps can lie on the miscoordinated atoms that a fast quench leaves. U is the level at which a charge gains an electron less that at which it loses one. It is given only at sites where every carrier is on or beside the defect, and the spin on the Te changes in both steps with no bond between anions made or broken, so its mean needn't be the difference of the mean levels. A carrier counts as spread if under about half of it lies in a sphere of 15 atoms' volume. So small a cell can't hold a shallow, hydrogen-like state. A state with no unpaired electron is spin-restricted. Each method has its own state of each charge, which is the lowest that it found, except that one with a spread carrier has to be 0.7 eV lower to count, and one with a carrier trapped elsewhere 0.5 eV. Charges that weren't tried can be lower, as the film itself can trap further carriers. A bond is any contact within 0.45 Å of the covalent radii's sum that no third atom bridges at over 80°. Formation energies have the Fermi level at the method's own valence edge, and exchange atoms with trigonal Te and tetragonal In. They leave out what the glass itself gained, where undoing the defect shows a gain. If the Te held all the change, its formal valence would be the charge plus 3.", "charges_tried": ["+3", "+2", "+1", "0"], "sites": 6, "levels": [{"charges": "+3/+2", "above_valence_edge_in_hse06_ev": {"mean": 1.84, "standard_deviation": 0.42, "sites": 6}, "below_conduction_edge_in_hse06_ev": {"mean": 0.85, "standard_deviation": 0.36, "sites": 6}, "above_valence_edge_by_site_in_hse06_ev": [2.13, 1.36, 2.33, 1.62, 1.43, 2.17], "above_valence_edge_in_r2scan_ev": {"mean": 0.77, "standard_deviation": 0.41, "sites": 6}}, {"charges": "+2/+1", "above_valence_edge_in_hse06_ev": {"mean": 0.91, "standard_deviation": 0.3, "sites": 6}, "below_conduction_edge_in_hse06_ev": {"mean": 1.78, "standard_deviation": 0.22, "sites": 6}, "above_valence_edge_by_site_in_hse06_ev": [0.92, 0.72, 1.25, 1.11, 0.42, 1.03], "above_valence_edge_in_r2scan_ev": {"mean": 0.12, "standard_deviation": 0.26, "sites": 6}}, {"charges": "+1/0", "above_valence_edge_in_hse06_ev": {"mean": 3.47, "standard_deviation": 0.31, "sites": 5}, "below_conduction_edge_in_hse06_ev": {"mean": -0.76, "standard_deviation": 0.33, "sites": 5}, "above_valence_edge_by_site_in_hse06_ev": [3.0, null, 3.81, 3.48, 3.38, 3.66], "above_valence_edge_where_all_carriers_are_on_or_beside_the_defect_in_hse06_ev": {"mean": 3.46, "standard_deviation": 0.36, "sites": 4}, "above_valence_edge_in_r2scan_ev": {"mean": 2.49, "standard_deviation": 0.38, "sites": 4}, "notes_on_hse06": ["At 5 of the 6 sites it lies above the conduction edge, so charge 0 is at best metastable.", "At 1 of the 6 sites there is no value, as a carrier is spread over the cell at charge 0.", "At 1 of the 6 sites a carrier lies mainly on the film's atoms beyond the defect's first neighbours at charge 0, in a trap that the film has anyway or that the defect made."]}, {"charges": "+3/+1", "above_valence_edge_in_hse06_ev": {"mean": 1.37, "standard_deviation": 0.34, "sites": 6}, "below_conduction_edge_in_hse06_ev": {"mean": 1.32, "standard_deviation": 0.26, "sites": 6}, "above_valence_edge_by_site_in_hse06_ev": [1.53, 1.04, 1.79, 1.36, 0.92, 1.6], "above_valence_edge_in_r2scan_ev": {"mean": 0.44, "standard_deviation": 0.31, "sites": 6}}], "vertical_levels": [{"from_charge": "+2", "to_charge": "+3", "above_valence_edge_in_hse06_ev": {"mean": 0.02, "standard_deviation": 0.47, "sites": 6}, "below_conduction_edge_in_hse06_ev": {"mean": 2.67, "standard_deviation": 0.41, "sites": 6}, "above_valence_edge_by_site_in_hse06_ev": [0.07, -0.33, 0.43, -0.22, -0.52, 0.7], "notes_on_hse06": ["At 3 of the 6 sites it lies within the valence band."]}, {"from_charge": "+2", "to_charge": "+1", "above_valence_edge_in_hse06_ev": {"mean": 2.15, "standard_deviation": 0.35, "sites": 6}, "below_conduction_edge_in_hse06_ev": {"mean": 0.54, "standard_deviation": 0.26, "sites": 6}, "above_valence_edge_by_site_in_hse06_ev": [2.16, 1.88, 2.42, 2.29, 1.61, 2.55]}, {"from_charge": "+1", "to_charge": "+2", "above_valence_edge_in_hse06_ev": {"mean": -0.16, "standard_deviation": 0.2, "sites": 5}, "below_conduction_edge_in_hse06_ev": {"mean": 2.89, "standard_deviation": 0.21, "sites": 5}, "above_valence_edge_by_site_in_hse06_ev": [-0.36, -0.31, 0.11, -0.02, null, -0.24], "notes_on_hse06": ["At 4 of the 6 sites it lies within the valence band.", "At 1 of the 6 sites there is no value, as a carrier lay away from the defect, the orbital nearest the gap wasn't the defect's, the changed state wasn't found on it, or a calculation failed. The mean leaves such sites out."]}, {"from_charge": "0", "to_charge": "+1", "above_valence_edge_in_hse06_ev": {"mean": 1.62, "standard_deviation": 0.33, "sites": 4}, "below_conduction_edge_in_hse06_ev": {"mean": 1.07, "standard_deviation": 0.37, "sites": 4}, "above_valence_edge_by_site_in_hse06_ev": [1.26, null, 2.06, null, 1.57, 1.59], "notes_on_hse06": ["At 2 of the 6 sites there is no value, as a carrier lay away from the defect, the orbital nearest the gap wasn't the defect's, the changed state wasn't found on it, or a calculation failed. The mean leaves such sites out."]}], "u_by_charge_in_hse06_ev": {"+2": {"mean": -0.93, "standard_deviation": 0.29, "sites": 6}, "+1": {"mean": 2.56, "standard_deviation": 0.37, "sites": 4}}, "states_in_hse06": [{"charge": "+3", "sites_where_it_is_the_lowest_of_the_charges_tried_somewhere_in_the_gap": 6, "sites_by_unpaired_electrons": {"0": 6}, "bonds_of_the_added_Te": {"O": {"mean_number": 5.8, "mean_length_angstrom": 1.93}}, "formation_energy_in_r2scan_ev": {"mean": -0.06, "standard_deviation": 0.55, "sites": 6}}, {"charge": "+2", "sites_by_where_its_carriers_lie": {"on or beside the defect": 6}, "sites_where_it_is_the_lowest_of_the_charges_tried_somewhere_in_the_gap": 0, "sites_by_unpaired_electrons": {"1": 6}, "sites_by_element_with_most_spin": {"Te": 5, "O": 1}, "spin_on_the_added_Te_where_the_state_has_unpaired_electrons": {"mean": 0.24, "standard_deviation": 0.04, "sites": 6}, "bonds_of_the_added_Te": {"O": {"mean_number": 5.8, "mean_length_angstrom": 2.06}}, "formation_energy_in_r2scan_ev": {"mean": 0.71, "standard_deviation": 0.43, "sites": 6}}, {"charge": "+1", "sites_by_where_its_carriers_lie": {"on or beside the defect": 6}, "sites_where_it_is_the_lowest_of_the_charges_tried_somewhere_in_the_gap": 6, "sites_by_unpaired_electrons": {"0": 6}, "bonds_of_the_added_Te": {"O": {"mean_number": 4.3, "mean_length_angstrom": 2.04}}, "formation_energy_in_r2scan_ev": {"mean": 0.83, "standard_deviation": 0.38, "sites": 6}}, {"charge": "0", "sites_by_where_its_carriers_lie": {"on or beside the defect": 4, "some spread over the cell": 1, "some trapped elsewhere in the film": 1}, "sites_where_it_is_the_lowest_of_the_charges_tried_somewhere_in_the_gap": 0, "sites_by_unpaired_electrons": {"1": 5}, "sites_by_element_with_most_spin": {"Te": 4, "In": 1}, "the_guests_spin_and_bonds_are_of": "the 4 of these sites with no carrier elsewhere", "spin_on_the_added_Te_where_the_state_has_unpaired_electrons": {"mean": 0.52, "standard_deviation": 0.04, "sites": 4}, "bonds_of_the_added_Te": {"O": {"mean_number": 3.0, "mean_length_angstrom": 2.08}}, "formation_energy_in_r2scan_ev": {"mean": 3.54, "standard_deviation": 0.41, "sites": 4}}], "film": {"cells": 6, "atoms_in_a_cell": {"Ga": 15, "In": 15, "O": 60, "Zn": 15}, "atoms_of_all_its_cells_by_number_of_bonds_in_r2scan": {"Ga": {"4": 48, "5": 37, "6": 5}, "In": {"5": 43, "6": 47}, "O": {"2": 1, "3": 147, "4": 210, "5": 2}, "Zn": {"3": 1, "4": 60, "5": 28, "6": 1}}, "density_in_r2scan_rvv10_g_per_cm3": 6.09, "static_dielectric_constant_in_r2scan": 12.78, "electronic_dielectric_constant_in_r2scan": 4.14, "gap_in_hse06_ev": 2.69, "gap_in_r2scan_ev": 1.5, "cells_found_to_trap_one_hole_stably_with_nothing_added_in_hse06": "6 of 6", "level_of_that_hole_above_valence_edge_in_hse06_ev": {"mean": 0.62, "standard_deviation": 0.11, "sites": 6}, "cells_found_to_trap_one_electron_stably_with_nothing_added_in_hse06": "0 of 6"}, "run_times": ["a batch of r²SCAN relaxations in our DFT code, 114 runs (105 atoms): 16 to 1,378 s each on 16 vCPUs (AMD EPYC).", "a batch of r²SCAN single points in our DFT code, 6 runs (105 atoms): 10 to 14 s each on 16 vCPUs (AMD EPYC).", "a batch of HSE06 relaxations in our DFT code, 39 runs (105 atoms): 91 to 734 s each on 16 vCPUs (AMD EPYC).", "a batch of HSE06 single points in our DFT code, 12 runs (105 atoms): 35 to 612 s each on 16 vCPUs (AMD EPYC)."]}